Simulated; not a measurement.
{"formula": "HfPdGa2", "space_group": "P4/mmm", "property": "optical response and colour of a metal", "method": {"name": "r²SCAN", "program": "dft", "known_error": "In our tests on 21 metals, its reflectance near 633 nm missed the measured one by 4 percentage points in the median, but by 19 to 28 in copper, TiN and AuAl₂, and in an earlier test by 38 in VN."}, "notes": ["The spectrum is that of independent particles, without local fields or spin–orbit coupling. The free electrons' damping isn't calculated, but taken as 0.1 eV. The transitions between bands are smeared by 0.1 eV, and their lifetimes, which would smooth peaks and dips, are left out.", "A reflectance is a flat surface's at normal incidence, and the colour is that of its mirror reflection in daylight. They and ε are means over polarisations. The film is free-standing and has that mean ε, and the sunlight is AM1.5G. The sphere is far smaller than the wavelength, and a value for a range is a mean over photon energy.", "The lowest plasmon is taken as the first energy at which ε₁ rises through zero with an ε₂ under 2, or under 5 if that zero is sharp. The strongest peak of energy loss can lie far higher. Over 8 eV ε₁ often grazes zero, so the plasmon can be many eV wide, and another zero could have counted. Its energy hasn't been tested against measurement."], "caution": "The crystal's structure or ground state is in some doubt; see the notes after the results.", "values": {"unscreened_plasma_energy_of_free_electrons_eV": 5.84, "least_unscreened_plasma_energy_over_polarisations_eV": 5.33, "polarisation_of_plasmon_and_onset": "across c", "lowest_plasmon_eV": 15.02, "interband_onset_eV": null, "reflectance_percent": {"450 nm": 47, "550 nm": 52, "633 nm": 54, "650 nm": 54}, "permittivity_at_633_nm": {"ε1": -1.7, "ε2": 18}, "interband_ε2": {"0.5 eV": 26, "0.75 eV": 41, "1 eV": 32, "1.25 eV": 22, "1.5 eV": 19, "2 eV": 17, "3 eV": 15, "5 eV": 9.9}, "plasmonic_quality_−ε1/ε2_at_633_nm": 0.1, "colour_CIELAB": {"L*": 77, "a*": 1, "b*": 5, "C*": 5}, "sunlight_absorbed_by_an_opaque_piece_percent": 41, "daylight_through_a_10_nm_film_percent": 28, "width_of_hyperbolic_range_eV": 0.0, "absorption_of_a_small_sphere_in_water_um2_per_um3": {"400 to 700 nm": 16, "700 to 1350 nm": 5.9}, "mean_interband_ε2_from_800_to_2500_nm": 29}, "structure": {"cell": {"a": 4.045, "c": 4.011}, "sites": [["Hf", "1a", 0, 0, 0], ["Pd", "1c", 0.5, 0.5, 0], ["Ga", "2e", 0, 0.5, 0.5]], "relaxed_in": "r²SCAN", "starting_structure": "a calculated one from the Alexandria database"}, "ground_state": {"method": "r²SCAN", "program": "dft", "energy_above_hull_meV_per_atom": 78, "magnetic_order": "none"}, "notes_on_the_results": {"notes": ["The free electrons' plasma energy is 5.84 eV (6.1 across c and 5.3 along c). The plasmon is given for light polarised across c, where the crystal conducts best. That polarisation's ε₁ first rises through zero at 3.64 eV, but with an ε₂ of 11 that is too damped to count as a plasmon. The lowest zero that is sharp, or has little loss, is the plasmon at 15.02 eV.", "Up to 8 eV, the mean ε₂ of the transitions between bands has a local peak of 41 at 0.8 eV. For light polarised across c, the ε₂ of the transitions between bands is already over 1 at 0.3 eV, the lowest energy that is looked at, so no onset is given. A clear window, in which it stays under 1 just above the plasmon, is looked for only where the plasmon lies under 5 eV.", "At 633 nm, by axis, ε is −4.2 + 19i across c and 3.2 + 17i along c. Depending on the polarisation, it reflects 57% across c and 48% along c, a contrast of 9 points.", "The absorption of a small sphere of it in water has no strong, clear peak between 0.5 and 5 eV, but rises to 51 μm² per μm³ by 5 eV. The sphere's plasmon needs ε₁ near −3.5 and a small ε₂.", "From 1.38 eV to 3.63 eV, ε₁ is negative for one polarisation and positive for another, and that is the widest of several such stretches. But to count as hyperbolic it has to be larger in size than ε₂ in both, and no such range is 0.05 eV wide. Within that stretch it comes nearest at 2.28 eV, where ε is −3.9 + 16i across c and 3.9 + 14i along c.", "The remaining notes are on the crystal's structure and ground state.", "The crystal lies 78 meV per atom above another structure of this formula, one from Alexandria in space group Pnma."]}, "run_times": {"this_property": ["r²SCAN single point with independent-particle optics (4 atoms, 896 k-points, 448-point k-mesh for the optics, 68 bands, k·p interpolation between the k-points): 31 s on 4 vCPUs (AMD EPYC)."]}}